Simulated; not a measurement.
{"formula": "FeB", "space_group": "Cmcm", "property": "surface energy and work function", "of": {"face": "(1 1 1)", "termination": "B, with Fe at 0.16 Å beneath it as cut"}, "method": {"name": "r²SCAN on a slab", "program": "dft", "known_error": "In our r²SCAN tests on four faces of Fe and Ni, work functions were 0.25 to 1.0 eV too low, and Fe's mean surface energy matched measurement; other magnets' are untested."}, "notes": ["The slab was started in the crystal's magnetic order, and no other was tried at the face.", "The surface stress is rough: in our test on one face of a metal, it went from 0.8 to 1.9 N/m with the mesh and the thickness.", "The moments are sizes, for each element's outermost atoms, however deep those lie. Each is within a sphere whose radius is about 0.4 of its atom's shortest bond, so a change in that bond at the face changes the value by that alone.", "The cut breaks 43.2 Fe–Fe (2.60 to 2.92 Å), 37.0 Fe–B (2.15 to 2.17 Å) and 6.2 B–B (1.78 Å) bonds per nm², for the two new faces together.", "The slab is bare and stoichiometric. A learned potential (PET-OMat) chose its cut and starting positions, from which r²SCAN relaxed it. A reconstruction may have been missed, and no other thickness was tried.", "The remaining notes are on the crystal's structure and ground state.", "r²SCAN can give a metal moments that are too large, or that the real one lacks, and can choose the wrong order."], "values": {"surface_energy_J_per_m2": 2.17, "work_function_eV": 5.03, "tensile_surface_stress_averaged_over_directions_N_per_m": 4.1, "outer_atoms_move_out_from_slab_middle_A": {"B": -0.02}, "moment_within_spheres_of_topmost_atoms_μB": {"Fe": 2.32}, "their_moment_within_spheres_in_the_crystal_μB": {"Fe": 1.99}}, "measured": ["Measured on FeB (Pnma): work function 3.6 eV."], "structure": {"cell": {"a": 2.905, "b": 7.593, "c": 2.922}, "sites": [["Fe", "4c", 0, 0.1457, 0.25], ["B", "4c", 0, 0.4336, 0.25]], "relaxed_in": "r²SCAN", "starting_structure": "a calculated one from the Materials Project", "slab": {"atoms": 24, "thickness_A": 11.9, "surface_cell": {"a": 4.06, "b": 4.12, "gamma": 104.6}}}, "ground_state": {"method": "r²SCAN", "program": "dft", "energy_above_hull_meV_per_atom": 0, "magnetic_order": "ferromagnetic"}, "run_times": {"this_property": ["The learned potential PET-OMat, screening and relaxations of candidate slabs, 3 runs (at most 96 atoms): from 19 s (1 face) to 68 s (12 faces) on 16 vCPUs, summing to 1.8 min.", "r²SCAN relaxation in a fixed cell, 4 runs (spin-polarised, cell with vacuum): from 55 s (16 atoms, 169 k-points, 5 steps) to 13 min (32 atoms, 63 k-points, 6 steps) on 16 vCPUs, summing to 20 min.", "r²SCAN single point, 8 runs (spin-polarised): from 14 s (4 atoms, 8,303 k-points) to 9.3 min (32 atoms, 140 k-points, cell with vacuum) on 16 vCPUs, summing to 18 min.", "Together these used 11 vCPU-hours.", "These runs were for 4 cuts of its faces together."]}}